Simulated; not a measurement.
{"formula": "Zr2Pd2AlSb", "space_group": "I-42d", "property": "Seebeck coefficient against doping and temperature", "of": {"carriers": "electrons"}, "method": {"name": "Boltzmann equation at a constant relaxation time, on HSE06's bands with spin–orbit coupling, as our own script fitted them to its levels and r²SCAN's", "program": "The DFT code and BoltzTraP2 26.3.1", "known_error": "In our tests on 16 doped crystals with gaps under 1 eV in r²SCAN, it missed 66 measured coefficients by 20 μV/K in the median, and nine in ten by under 70."}, "notes": ["BoltzTraP2 interpolated the bands from 199 k-points that symmetry leaves distinct, and misses further points near the edges by about 2 meV.", "In an intermetallic compound of a transition metal, HSE06 can make the gap far too wide.", "Each mass is that of one parabolic band with as many electrons and the same conductivity or Seebeck coefficient. Those are of the electrons alone, and count the undoped crystal's own among them.", "The values without an axis are for grains of all orientations side by side.", "While one sign of carrier conducts, the coefficient depends on how the relaxation time changes with energy, and not on its length. The second set of values has scattering in proportion to the density of states, which in doped crystals missed measurements by more, nearly always falling short, and sometimes had the wrong sign.", "The highest power factor is sought among the dopings of 10¹⁷ to 10²¹ per cm³ that give the coefficient the carriers' own sign, and leave the Fermi level within 0.5 eV of the gap.", "Doping only moves the Fermi level in the static crystal's bands, which is crude at 10²¹ per cm³. Phonon drag and polarons are left out, and whether the crystal can be so doped or so heated isn't calculated.", "The remaining notes are on the crystal's structure and ground state.", "In an intermetallic compound, boride, carbide or silicide of a transition metal, the gap in r²SCAN can be too wide as well as too narrow."], "caution": "Some of these results are doubtful; see the notes after them.", "values": {"net_doping_per_cm3": [1e+18, 1e+19, 1e+20, 1e+21], "seebeck_coefficient_microvolt_per_K": {"300 K": [-512, -321, -159, -40], "600 K": [-618, -428, -238, -81], "900 K": [-346, -450, -288, -116]}, "seebeck_coefficient_with_scattering_by_density_of_states_microvolt_per_K": {"300 K": [-395, -207, -88, -20], "600 K": [-532, -339, -168, -48], "900 K": [-459, -399, -223, -74]}, "seebeck_coefficient_by_axis_microvolt_per_K": {"a": {"300 K": [-497, -306, -151, -44], "600 K": [-611, -423, -236, -85], "900 K": [-306, -445, -289, -120]}, "c": {"300 K": [-561, -366, -177, -30], "600 K": [-636, -442, -245, -70], "900 K": [-447, -463, -285, -104]}}, "conductivity_over_relaxation_time_1e18_per_ohm_m_s": {"300 K": [0.05, 0.49, 4.7, 41], "600 K": [0.047, 0.46, 4.5, 39], "900 K": [0.17, 0.47, 4.2, 38]}, "conductivity_over_relaxation_time_by_axis_1e18_per_ohm_m_s": {"a": {"300 K": [0.057, 0.56, 5.0, 41], "600 K": [0.049, 0.48, 4.6, 41], "900 K": [0.19, 0.49, 4.4, 39]}, "c": {"300 K": [0.035, 0.36, 4.3, 39], "600 K": [0.042, 0.42, 4.3, 37], "900 K": [0.15, 0.43, 4.0, 34]}}, "undoped_seebeck_coefficient_microvolt_per_K": {"600 K": -374, "900 K": -286}, "undoped_seebeck_coefficient_with_scattering_by_density_of_states_microvolt_per_K": {"600 K": -649, "900 K": -456}, "undoped_seebeck_coefficient_by_axis_microvolt_per_K": {"a": {"600 K": -306, "900 K": -237}, "c": {"600 K": -560, "900 K": -414}}, "undoped_conductivity_over_relaxation_time_1e18_per_ohm_m_s": {"600 K": 0.0064, "900 K": 0.16}, "undoped_conductivity_over_relaxation_time_by_axis_1e18_per_ohm_m_s": {"a": {"600 K": 0.007, "900 K": 0.17}, "c": {"600 K": 0.0051, "900 K": 0.13}}, "undoped_carriers_of_each_sign_per_cm3": {"600 K": 1e+17, "900 K": 2.8e+18}, "fermi_level_above_the_conduction_band_bottom_eV": {"300 K": [-0.07, -0.01, 0.07, 0.26], "600 K": [-0.23, -0.11, 0.03, 0.25], "900 K": [-0.31, -0.22, -0.03, 0.23]}, "conductivity_mass_in_electron_masses": {"300 K": [0.57, 0.57, 0.59, 0.69], "600 K": [0.61, 0.62, 0.63, 0.72], "900 K": [0.66, 0.66, 0.67, 0.75]}, "seebeck_mass_in_electron_masses": {"300 K": [1.2, 1.2, 1.4, 1.3], "600 K": [1.4, 1.4, 1.4, 1.4], "900 K": [1.4, 1.4, 1.4, 1.4]}, "highest_power_factor_over_relaxation_time_1e10_W_per_m_K2_s": {"300 K": 13, "600 K": 32, "900 K": 53}, "doping_at_that_power_factor_per_cm3": {"300 K": 2e+20, "600 K": 3e+20, "900 K": 6e+20}, "seebeck_coefficient_at_that_power_factor_microvolt_per_K": {"300 K": -124, "600 K": -147, "900 K": -151}, "gap_of_these_bands_eV": 0.79}, "structure": {"cell": {"a": 6.278, "c": 12.566}, "sites": [["Zr", "8c", 0, 0, 0.2456], ["Pd", "8d", 0.2413, 0.25, 0.125], ["Al", "4a", 0, 0, 0], ["Sb", "4b", 0, 0, 0.5]], "relaxed_in": "r²SCAN", "starting_structure": "a calculated one from the Open Quantum Materials Database"}, "ground_state": {"method": "r²SCAN", "program": "dft", "energy_above_hull_meV_per_atom": 18, "magnetic_order": "none"}, "notes_on_the_results": {"notes": ["The bands are r²SCAN's, corrected by a fit to HSE06's own levels at 35 k-points. Near the edges the fit misses a point that is left out of it by about 2 meV, on average.", "The bands have a gap of 0.79 eV, against a gap of 0.66 eV in r²SCAN with spin–orbit coupling. HSE06 was made self-consistent on a thin k-mesh, which can widen a narrow gap by about 0.05 eV.", "Within 0.3 eV of their bottom, the conduction bands have minima at Γ (one valley), at a point near k = (0.11, 0, 1) (4 valleys, in one spin–orbit branch, 0.05 eV higher) and at the zone-boundary point k = (0, 0, 1) (one valley, shared by 3 bands of one spin, 0.05 eV higher). Here k is in the reciprocal axes of the conventional cell. Valleys with a barrier of under 15 meV between them count as one. Where the coupling parts the spins, a valley that is named for a point may lie beside it.", "The undoped crystal's own electrons and holes change the coefficient by 10 μV/K or more up to 10¹⁹ per cm³ at 900 K, and the second set's often at heavier doping and lower temperature too. Those values hang on the gap, and on giving electrons and holes the same relaxation time.", "The undoped values hang on the gap, and the coefficient above all on the assumption that electrons and holes have the same relaxation time. At 300 K the gap is too wide for the sums to give them."]}, "run_times": {"this_property": ["r²SCAN+SOC single point with band energies, 7 runs (12 atoms, 75 k-points): from 9 s (bands at 7 k-points) to 83 s (bands at 83 k-points) on 16 vCPUs, summing to 3.9 min.", "Gaussian-process model of a hybrid's correction to the bands, 3 runs: 2 s each on 4 vCPUs (AMD EPYC), summing to 6 s.", "HSE06+SOC single point with band energies, 2 runs (12 atoms, 16 k-points, light settings): 4.9 min (bands at 12 k-points) and 5.7 min (bands at 18 k-points) on 16 vCPUs (Intel Xeon).", "BoltzTraP2, band interpolation and Boltzmann transport (12 atoms, 24 bands, 199 irreducible k-points): 6 s on 4 vCPUs (AMD EPYC).", "BoltzTraP2, band interpolation and search for valleys (12 atoms, 24 bands, 199 irreducible k-points): 3 s on 4 vCPUs (AMD EPYC).", "Together these used 3.9 vCPU-hours."]}}